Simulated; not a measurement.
{"formula": "AuCH5SBr3", "space_group": "P1", "property": "Bader charges", "method": {"name": "r²SCAN+rVV10, with Bader's analysis of the density", "program": "our DFT code", "known_error": "In our tests on over 100 crystals, our DFT code's and VASP's mean charges of an element differed by 0.01 e in the median, and by about 0.3 e at most, in perchlorates, where our DFT code's match a calculation with all the electrons."}, "notes": ["Sites are numbered by element in the order of the structure's list, and are given only where an element's atoms differ by 0.05 e or more.", "A Bader charge is not an oxidation state: in a salt it's usually smaller, and in an alloy it also counts how the atoms share the space.", "Our own script averages the atoms' charges, and gives any maximum of the density on a bond between two like atoms of a non-metal or metalloid to those atoms.", "Electrons between the atoms, as in an electride, count as an atom's unless the density has a maximum there.", "The values leave out spin–orbit coupling."], "caution": "The crystal's structure or ground state is in some doubt; see the notes after the results.", "values": {"mean_charges_e": {"Au": 0.39, "C": -0.17, "H": 0.12, "S": 0.32, "Br": -0.38}, "charges_of_unlike_sites_e": {"H1": 0.11, "H2": 0.11, "H3": 0.12, "H4": 0.12, "H5": 0.11, "H6": 0.12, "H7": 0.11, "H8": 0.12, "H9": 0.1, "H10": 0.16, "Br1": -0.39, "Br2": -0.4, "Br3": -0.34, "Br4": -0.34, "Br5": -0.39, "Br6": -0.39}, "mean_basin_volumes_Å3": {"Au": 23.1, "C": 10.6, "H": 5.5, "S": 21.0, "Br": 33.4}}, "structure": {"cell": {"a": 5.328, "b": 8.065, "c": 8.595, "alpha": 87.66, "beta": 95.49, "gamma": 96.76}, "sites": [["Au", "1a", 0, 0, 0], ["Au", "1a", -0.0099, 0.512, 0.5033], ["C", "1a", 0.3631, 0.0668, 0.4696], ["C", "1a", 0.5877, 0.5203, 0.9227], ["H", "1a", 0.214, -0.0239, 0.4181], ["H", "1a", 0.3072, 0.1225, 0.5721], ["H", "1a", 0.2198, 0.5713, 0.0529], ["H", "1a", 0.4864, 0.4638, 0.8187], ["H", "1a", 0.5279, 0.8535, 0.6369], ["H", "1a", 0.4221, 0.1611, 0.3825], ["H", "1a", 0.6197, 0.6555, 0.9104], ["H", "1a", 0.5309, 0.5588, 0.1929], ["H", "1a", 0.7637, 0.4654, 0.9516], ["H", "1a", 0.7703, 0.0643, 0.6263], ["S", "1a", 0.3963, 0.4613, 0.0812], ["S", "1a", 0.6322, 0.9534, 0.5231], ["Br", "1a", -0.0146, 0.7685, 0.1941], ["Br", "1a", 0.0717, 0.7224, 0.7077], ["Br", "1a", 0.5001, 0.999, 0.9995], ["Br", "1a", 0.4901, 0.514, 0.5004], ["Br", "1a", 0.9102, 0.3, 0.3009], ["Br", "1a", 1.0115, 0.2296, 0.8023]], "relaxed_in": "r²SCAN+rVV10", "starting_structure": "a calculated one from the Alexandria database"}, "ground_state": {"method": "r²SCAN+rVV10", "program": "our DFT code", "energy_above_hull_meV_per_atom": 0, "magnetic_order": "none"}, "notes_on_the_results": {"notes": ["The remaining notes are on the crystal's structure and ground state.", "The crystal's relaxation moved far from the starting structure.", "The ground state's Fermi level lies about 1.2 eV below a gap of about 1.1 eV, with 2 holes between them for every 22 atoms."]}, "run_times": {"this_property": ["Our DFT code, r²SCAN+rVV10 single point with Bader charges (22 atoms, 252 k-points): 40 s on 16 vCPUs (Intel Xeon)."]}}